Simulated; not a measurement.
{"formula": "Sc4Co3", "space_group": "R-3m", "property": "plasma frequency and Fermi velocity", "method": {"name": "r²SCAN", "program": "The DFT code and BoltzTraP2 26.3.1", "known_error": "In our tests on 28 metals, its plasma frequencies missed the measured ones by 13% in the median and were mostly too high, most of all in the magnets Fe and FeSn, at 1.7 and 2.6 times the measured."}, "notes": ["BoltzTraP2 interpolated the bands from 666 irreducible k-points. The sums over the Fermi surface are at 300 K, without spin–orbit coupling, averaged over magnetic domains. The plasma frequency is Drude's, unscreened. All electrons are taken to have one mean free path λ, which isn't calculated. Correlations that make electrons heavier are left out.", "These are the figures of the magnetic order that is given, and can change much with that order.", "The remaining notes are on the crystal's structure and ground state.", "r²SCAN puts the magnetic metals Cr, Fe and Co too low in energy beside many of their compounds, so one that has been made can seem unstable, most of all where that element is among its competing phases.", "r²SCAN can give a metal moments that are too large, or that the real one lacks, and can choose the wrong order."], "caution": "The crystal's structure or ground state is in some doubt; see the notes after the results.", "structure": {"cell": {"a": 4.408, "c": 21.427}, "sites": [["Sc", "6c", 0, 0, 0.1259], ["Sc", "6c", 0, 0, 0.377], ["Co", "3a", 0, 0, 0], ["Co", "6c", 0, 0, 0.2536]], "relaxed_in": "r²SCAN", "starting_structure": "a calculated one from the Alexandria database"}, "values": {"plasma_frequency_eV": 2.14, "rms_fermi_velocity_1e5_m_per_s": 2.98, "resistivity_times_mean_free_path_1e-16_ohm_m2": 34.9, "lowest_plasma_frequency_eV": 2.1, "highest_plasma_frequency_eV": 2.16, "resistivity_times_mean_free_path_along_best_axis_1e-16_ohm_m2": 33.4, "resistivity_times_mean_free_path_along_worst_axis_1e-16_ohm_m2": 38.6}, "ground_state": {"method": "r²SCAN", "program": "dft", "energy_above_hull_meV_per_atom": 108, "magnetic_order": "antiferromagnetic"}, "notes_on_the_results": {"notes": ["The plasma frequency is 2.16 eV in the ab plane and 2.10 along c, with a root mean square of 2.14. On their own k-mesh, these sums have 0.34 states per eV and atom at the Fermi level.", "The resistivity times λ is 33.4 × 10⁻¹⁶ Ω m² in the ab plane and 38.6 along c, with a harmonic mean of 34.9.", "The remaining notes are on the crystal's structure and ground state.", "In its magnetic order, a distortion strains the crystal by up to 1.0% and shifts atoms by up to 0.02 Å, which is averaged out in the structure that is given."]}, "run_times": {"this_property": ["r²SCAN single point with band energies, 6 runs (14 atoms, 384 k-points, spin-polarised): from 37 s (bands at 100 k-points) to 73 s (bands at 320 k-points) on 16 vCPUs (AMD EPYC), summing to 6.1 min.", "BoltzTraP2, band interpolation and Boltzmann transport, 3 runs (14 atoms): from 4 s (14 bands, 100 irreducible k-points) to 6 s (16 bands, 666 irreducible k-points) on 4 vCPUs (AMD EPYC), summing to 14 s.", "Together these used 98 vCPU-minutes."]}}